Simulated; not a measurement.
{"formula": "Sm2Co(SO4)2(TeO3)2", "space_group": "P-1", "property": "electric field gradients and quadrupole couplings", "method": {"name": "r²SCAN+U (U = 2.3 eV on Co)", "program": "our DFT code", "known_error": "In our tests on 74 crystals, none a known magnet or with a U, 83 quadrupole couplings lay typically 10% from the measured ones, but small ones can be far off, and in four salts with nearly degenerate d orbitals Fe's Mössbauer splittings were mostly 1.6 to 3 times too large."}, "notes": ["The gradients are for atoms at rest. Vzz is the tensor's principal value of largest size. A coupling is the size of eQVzz/h, for the isotope's tabulated quadrupole moment Q (Stone, IAEA, INDC(NDS)-0833, 2021). A site's number counts its element's sites in the structure's order.", "Spin–orbit coupling is left out, which can move the gradients at and beside Te. In our tests it moved some heavy elements' by next to nothing, and Bi's in Bi₂Se₃ by over half.", "The gradients are those of the magnetic state, whose order, uneven filling of the orbitals or slight distortion can give a site a gradient or an asymmetry that the structure's symmetry forbids. Where it makes a site's atoms differ, the largest is given. An NQR line leaves out the hyperfine field of that order, which would split it.", "Any hyperfine field from the 4f moments of Sm is left out.", "The remaining notes are on the crystal's structure and ground state.", "Sm is calculated as trivalent, with its 4f electrons held in the core, so their moment and levels are left out. Its PAW file is pslibrary's, regenerated with an added f projector that was set by agreement with VASP.", "Sm's empty 4f level may really lie below the conduction band, and narrow the gap.", "VASP's runs for spin–orbit coupling didn't start from the ground state's filling of the orbitals, and with a U they may have ended in others.", "In our tests on oxides, the gap in r²SCAN with a U missed measured ones by 0.5 eV on average, and was about as often too wide as too narrow.", "The ground state's values with spin–orbit coupling are our DFT code's without it, plus the changes that VASP finds in r²SCAN+U, since our DFT code can't add it with our PAW files that hold 4f electrons in the core.", "r²SCAN+U can choose the wrong magnetic order, or give one to a crystal that really has none."], "caution": "Some of these results are doubtful; see the notes after them.", "values": {"sites": {"Sm": {"Vzz_1e21_V_per_m2": null}, "Co": {"Vzz_1e21_V_per_m2": 10.2, "asymmetry": 0.45, "Vzz_axis": "at 66° to its shortest bond (to O)", "isotope": "59Co", "quadrupole_coupling_size_MHz": 104, "highest_NQR_line_MHz": 21.8}, "Te": {"Vzz_1e21_V_per_m2": -48.8, "asymmetry": 0.13}, "S": {"Vzz_1e21_V_per_m2": 2.05, "asymmetry": 0.59, "isotope": "33S", "quadrupole_coupling_size_MHz": 3.44, "highest_NQR_line_MHz": 1.82}, "O1": {"Vzz_1e21_V_per_m2": 12.8, "asymmetry": 0.11, "isotope": "17O", "quadrupole_coupling_size_MHz": 7.91, "highest_NQR_line_MHz": 2.37}, "O2": {"Vzz_1e21_V_per_m2": 13.7, "asymmetry": 0.14, "isotope": "17O", "quadrupole_coupling_size_MHz": 8.48, "highest_NQR_line_MHz": 2.53}, "O3": {"Vzz_1e21_V_per_m2": 13.1, "asymmetry": 0.17, "isotope": "17O", "quadrupole_coupling_size_MHz": 8.11, "highest_NQR_line_MHz": 2.42}, "O4": {"Vzz_1e21_V_per_m2": 10.4, "asymmetry": 0.16, "isotope": "17O", "quadrupole_coupling_size_MHz": 6.41, "highest_NQR_line_MHz": 1.91}, "O5": {"Vzz_1e21_V_per_m2": 9.95, "asymmetry": 0.03, "isotope": "17O", "quadrupole_coupling_size_MHz": 6.16, "highest_NQR_line_MHz": 1.85}, "O6": {"Vzz_1e21_V_per_m2": 9.85, "asymmetry": 0.5, "isotope": "17O", "quadrupole_coupling_size_MHz": 6.1, "highest_NQR_line_MHz": 1.75}, "O7": {"Vzz_1e21_V_per_m2": 13.6, "asymmetry": 0.1, "isotope": "17O", "quadrupole_coupling_size_MHz": 8.39, "highest_NQR_line_MHz": 2.51}}}, "structure": {"cell": {"a": 5.333, "b": 7.908, "c": 8.184, "alpha": 64.69, "beta": 72.67, "gamma": 86.44}, "sites": [["Sm", "2i", 0.0861, 0.2503, 0.5179], ["Co", "1a", 0, 0, 0], ["Te", "2i", 0.4808, 0.7313, 0.1572], ["S", "2i", 0.2239, 0.7528, 0.7519], ["O", "2i", 0.0791, 0.5945, 0.7616], ["O", "2i", 0.1234, 0.778, 0.9273], ["O", "2i", 0.1789, 0.9213, 0.5875], ["O", "2i", 0.2524, 0.9234, 0.1646], ["O", "2i", 0.2535, 0.5655, 0.3926], ["O", "2i", 0.2798, 0.1913, 0.7556], ["O", "2i", 0.4928, 0.2752, 0.2827]], "relaxed_in": "r²SCAN+U (U = 2.3 eV on Co)", "starting_structure": "a calculated one from the Materials Project"}, "ground_state": {"method": "r²SCAN+U", "program": "our DFT code", "energy_above_hull_meV_per_atom": 0, "magnetic_order_without_4f_moments": "ferromagnetic", "kind_of_order_is_decided_in_this_method": false}, "notes_on_the_results": {"notes": ["In 10²¹ V/m², Vzz comes out as −4.6 (asymmetry 0.85) at Sm. That isn't given as a value, since the 4f electrons are frozen as a round shell, which leaves out their own gradient.", "By Löwdin's projections, Co's d orbitals hold 7.22 electrons, and dxy + dx²−y² − (dxz + dyz)/2 − dz² is +0.38, with z along the axis of Vzz. These counts move charge from anions to cations, so they compare only between sites with like neighbours, and to about 0.03 electron. A positive imbalance makes Vzz more positive, but uneven p orbitals, which aren't counted, often outweigh it.", "Where the asymmetry is near 1, Vzz's sign and axis say little.", "The remaining notes are on the crystal's structure and ground state.", "The magnetic order is undecided, since the lowest states are too close to rank with confidence.", "The gap depends on the order: in r²SCAN+U and on the same k-points, another state, with opposed spins and no net moment, has a gap that is 0.08 eV wider.", "The electrons with a U may settle in several states, and this is the lowest that a search found in this cell."]}, "run_times": {"this_property": ["Our DFT code, r²SCAN+U single point with electric field gradients (21 atoms, 160 k-points, spin-polarised): 73 s on 16 vCPUs (AMD EPYC).", "Our DFT code, r²SCAN+U single point (21 atoms, 160 k-points, spin-polarised): 2.5 min on 16 vCPUs (AMD EPYC).", "Together these used 59 vCPU-minutes."]}}